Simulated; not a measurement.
{"title": "Selective deposition: the packing of a layer of PhNMe₂ [N,N-dimethylaniline] on amorphous Al₂O₃ with 7.2 OH per nm²", "series": [{"series": "Selective deposition: a layer of PhNMe₂ [N,N-dimethylaniline] on each surface", "what_changes": "the surface"}, {"series": "Selective deposition: a layer of each inhibitor on amorphous Al₂O₃ with 7.2 OH per nm²", "what_changes": "the inhibitor"}], "layer": "a layer of whole PhNMe₂ molecules", "equation": "PhNMe₂ → PhNMe₂*", "notation": "A star marks what is bound to the surface.", "method": {"slab": "The slab was cut from a glass that the learned potential PET-MAD-S 1.6 quenched from the melt, and that r²SCAN+rVV10 relaxed to zero stress. Its lower part is held, and carries three split water molecules. That potential placed the water, and annealed the slab, and r²SCAN+rVV10 then chose among several forms. For this record DFT relaxed all but the 52 held atoms of the slab's 111 (Al₃₆H₁₄O₆₁), in a periodic cell of 10.36 by 10.70 Å at 90° (1.11 nm²) that is 30 Å high.", "dft": "Plane-wave PAW DFT, with a cutoff of 540 eV (around which the plane waves fade out), the Γ point alone, Gaussian smearing of 0.01 eV and a dipole correction. Each gas is one molecule in a box, at the same cutoff. Structures were converged on r²SCAN+rVV10's own forces, nearly always to 0.04 eV/Å, and to 0.1 unless a doubt says otherwise, by our optimiser, in which a learned potential only chooses the next point. Each energy is then a single point with a search for lower electronic states, magnetic ones included. The values in HSE06-D3(BJ), optB88-vdW, rev-vdW-DF2 and ωB97M-V are such single points on r²SCAN+rVV10's structures, and not those methods' own minima or saddles.", "form": "Its form is the adsorbed molecule's, with no further reaction.", "search": "Molecules were added one at a time, from 189 starts in all, which the potential PET-MAD (PET-MAD-S 1.6, learned from r²SCAN without spin), with D3(BJ) added, relaxed and ranked. The molecules could change their sites, and evenly spaced starts were tried too. The best were also annealed from 450 K with a second learned potential. At each listed coverage DFT took a few steps from the best few of each search, and relaxed the lowest. A lower packing may exist."}, "known_errors": ["This method's transition states missed our check against measurements: r²SCAN+rVV10 put 18 of 19, mostly of small molecules on silicon and metals, lower against the gas than experiments do, and was off by 0.38 eV on average (76% of their mean size, or 3.7 decades in a rate at 250 °C), and rev-vdW-DF2 by 0.30 eV (59%). A second check judged r²SCAN+rVV10's mean errors by pass marks that we fixed beforehand. Its measurements are mostly of small molecules, and its desorptions mostly of weakly bound ones, near 200 K. The 55 free-energy barriers to desorption from metals were 22% off, mostly too high, which passes, but is no better than guessing one value for all (rev-vdW-DF2 was 30% off, mostly too low, and misses). Without Au and Ag r²SCAN+rVV10's error is 32%, which would miss. The 31 on bare oxides and graphite were 18% off, which passes (rev-vdW-DF2 was 29% off, and misses). The 20 prefactors of desorption were 1.5 decades off, mostly too high, which only just passes, but is no better than guessing one value for all. The 16 free-energy barriers to a first reaction on metals were 26% off, mostly too low, which misses (rev-vdW-DF2 was 26% off, mostly too low, and misses). The 14 free-energy barriers to a layer's decomposition on metals were 51% off, mostly too high, which misses, and is no better than guessing one value for all (rev-vdW-DF2 was 50% off, and misses). The worst was four times too high, in a perfect layer that left its fragments no free site, and 3 more layers gave no value. The 10 chances that a precursor reacts at a collision were 4.2 decades off, too high in 8, which misses, and is no better than guessing one value for all (rev-vdW-DF2 was 4.0 decades off, too high in 8, and misses). About half of those references are our estimates from the dose that saturates a face, whereas the calculation is for its best site. The 12 chances that H₂ or CH₄ reacts at a collision with a metal were 1.6 decades off, too high in 12, which passes (rev-vdW-DF2 was 1.0 decades off, too high in 10, and passes). The 43 full layers' densities were 27% off, which misses. On metals the outcome was right for 42 of 43 molecules that react on heating, and 18 of 27 that leave whole, which misses. Another 5 of its slowest cases hadn't ended. No rate was checked for a precursor of Mo, Ru or Hf, on a native oxide, or for any precursor on a layer.", "Of 30 random early layers that were searched again, twice as hard and from another seed, 28 (nine on conductors) were compared in r²SCAN+rVV10, as the other two had since been given another form. The full layer's count changed in 10 (36%), by one molecule in seven and by two in three, so its density is rough. At the same coverage the mean energy of adding moved by 0.05 eV on average (4% of its mean size), either way. The first molecule's moved by over 0.1 eV in five, and by 0.69 eV (32%) at most.", "This is one patch of 1.1 nm² of one glass, whose sites differ from each other and from other patches'.", "Every molecule takes one form, that of the first on the clean face, and counts only if it lies about as close to the face as that. Later reactions, such as further bonds to the face or cross-links, are left out, as are the barriers to adding each molecule. The cell holds a whole number of molecules, so the density comes in steps of 0.90 per nm². A real layer has disorder and gaps that so small a cell can't show.", "Energies are electronic ones, extrapolated to no smearing, with no zero-point, thermal or entropy terms and no spin–orbit coupling. They hold for this slab and coverage, and the slab's size wasn't varied for this case.", "These are calculated steps on ideal slabs, and no forecast of whether or where a film grows, even where the methods agree. A rule that we built on such steps called 22 of 50 published cases of selective deposition rightly (44%), where always saying “no selectivity” gets 25.", "The Al₂O₃ slab isn't in its lowest form. The values here count from the slab as it was prepared, unless they say otherwise."], "doubts": ["Some of these results are doubtful; see the notes after them."], "coverages": {"about": "An energy of adding is the equation's, for each molecule that was added since the row before, and is negative where that is favourable. Heights are those of each molecule's top atom above the clean face's four highest heavy atoms. The hidden share and the widest opening (a circle's diameter) are of the molecules' van der Waals spheres, seen from straight above. The spacing is the mean distance to the nearest molecule's foot. Charges are Bader's, for each molecule's largest fragment. All but the energies are r²SCAN+rVV10's.", "in_order": [{"molecules": 0, "per_nm2": 0.0, "protons_on_the_face": {"O–H": 8}, "dipole_e_Å": -0.24, "levels_from_the_vacuum_eV": {"highest_filled": -6.73, "lowest_empty": -2.13}}, {"molecules": 1, "per_nm2": 0.9, "is": "the full layer", "energy_of_adding_eV": {"r²SCAN+rVV10": -1.4, "rev-vdW-DF2": -1.26, "optB88-vdW": -1.54, "HSE06-D3(BJ)": -1.43, "ωB97M-V": -1.58}, "bonds_to_the_face": {"N–Al": {"for_each_molecule": 1.0, "mean_Å": 2.21}}, "heights_Å": [2.6], "spacing_Å": 10.4, "hidden_share": 0.43, "widest_opening_Å": 6.0, "charge_e": 0.03, "protons_on_the_face": {"O–H": 8}, "dipole_e_Å": 0.16, "levels_from_the_vacuum_eV": {"highest_filled": -6.12, "lowest_empty": -1.51}}]}, "full_layer": {"criterion": "By our own criterion the layer is full once further molecules would each gain over 0.5 eV less than the first, on average. That is the least limit that we use.", "molecules": 1, "per_nm2": 0.9, "beyond": "The search found no structure in which one more molecule kept this form on the face.", "count_by_each_method_among_the_listed_coverages": {"r²SCAN+rVV10": 1, "rev-vdW-DF2": 1, "optB88-vdW": 1, "HSE06-D3(BJ)": 1, "ωB97M-V": 1}}, "values": [{"quantity": "the energy of adding the first molecule", "eV": {"r²SCAN+rVV10": -1.4, "rev-vdW-DF2": -1.26, "optB88-vdW": -1.54, "HSE06-D3(BJ)": -1.43, "ωB97M-V": -1.58}, "agreement": "The slab's 5 methods with dispersion agree on the sign, and span 0.32 eV, or 23% of r²SCAN+rVV10's value."}], "desorption": {"about": "Rates are by transition-state theory, from each named method's energies on r²SCAN+rVV10's structures, with a value for each temperature. The spread is the range of the methods' logarithms. rev-vdW-DF2 and optB88-vdW are close kin, so their agreement shows little. Gases are ideal, with their translation, rigid rotation, symmetry number and spin. Calculated vibrations are r²SCAN+rVV10's harmonic ones, of the whole molecule and of the surface's light atoms that it engages. A small imaginary one counts as real, and any under 50 cm⁻¹ is raised to that. Every site is taken to cover 0.2 nm², to match the calculated one, to ignore its neighbours and to trap each molecule that strikes it while it's empty. Desorption follows from that by detailed balance. “At once” marks a constant over kT/h, about 10¹³ s⁻¹, where this theory fails and no spread is given. Tunnelling, other conformers and a weakly bound molecule's free gliding are left out, so the spread isn't the whole error. These are single steps on an ideal face, and not rates of growth. The rates below, of a molecule alone and from the full layer, both take the vibrations of a lone molecule on the clean face.", "celsius": [150, 250, 350, 450], "log10_per_second_alone": {"r²SCAN+rVV10": [4.3, 7.2, 9.1, 10.5], "rev-vdW-DF2": [6.0, 8.6, 10.3, 11.5], "optB88-vdW": [2.6, 5.9, 8.0, 9.5], "HSE06-D3(BJ)": [4.0, 6.9, 8.9, 10.3], "ωB97M-V": [2.2, 5.5, 7.7, 9.3], "spread": [3.8, 3.1, 2.6, 2.2]}}, "structure": {"about": "The full layer as r²SCAN+rVV10 relaxed it, in Å, without the hydrogens on carbon. The vacuum lies along +z.", "cell_in_the_plane": [[10.36, 0.0], [-0.07, 10.7]], "molecules": ["C 6.15 6.81 17.83; N 6.92 5.56 17.55; C 8.15 5.60 18.38; C 6.12 4.38 17.87; C 6.67 3.30 18.55; C 5.90 2.17 18.83; C 4.57 2.10 18.42; C 4.02 3.18 17.74; C 4.78 4.31 17.47"], "atoms_of_the_face_that_they_are_bonded_to": "Al 7.56 5.62 15.44"}, "notes_on_the_results": {"doubts": ["By r²SCAN+rVV10 this form wouldn't be taken up in 100 s at 100 Pa and then stay for a second, between 100 and 300 °C, so the layer may not form.", "The layer that we call full hides 43% of the face, not counting the face's own groups, and has an opening 6.0 Å wide. Molecules in another form might fill that."]}, "run_times": ["search for a layer's packing with the learned potential PET-MAD and D3(BJ), 2 runs (131 to 151 atoms): 493 to 723 s each on 32 vCPUs (AMD EPYC).", "r²SCAN+rVV10 relaxation, with the learned potential PET-MAD choosing the steps, 2 runs (111 atoms): 24 to 44 s each on 16 vCPUs (AMD EPYC).", "r²SCAN+rVV10 single point, with a search for lower electronic states, 3 runs (111 to 131 atoms): 35 to 116 s each on 16 vCPUs (AMD EPYC).", "anneals by molecular dynamics, and relaxations with a learned potential, and not DFT (131 atoms): 178 s on one shared H100.", "r²SCAN+rVV10 start of a relaxation, with the learned potential PET-MAD choosing the steps, 5 runs (131 atoms): 31 to 146 s each on 16 vCPUs (AMD EPYC, Intel Xeon).", "r²SCAN+rVV10 relaxation of a molecule in the DFT code, with the learned potential PET-MAD choosing the steps (20 atoms): 89 s on 8 vCPUs (Intel Xeon).", "r²SCAN+rVV10 single point of a molecule in the DFT code, with a search for lower electronic states (20 atoms): 156 s on 8 vCPUs (Intel Xeon).", "rev-vdW-DF2 single point, with a search for lower electronic states, 3 runs (111 to 131 atoms): 30 to 109 s each on 16 vCPUs (AMD EPYC, Intel Xeon).", "optB88-vdW single point, with a search for lower electronic states, 3 runs (111 to 131 atoms): 28 to 85 s each on 16 vCPUs (AMD EPYC, Intel Xeon).", "HSE06-D3(BJ) single point, with a search for lower electronic states (111 atoms): 16 s on one H200.", "ωB97M-V single point, with a search for lower electronic states (111 atoms): 22 s on one H200.", "HSE06-D3(BJ) single point, with a search for lower electronic states, 2 runs (111 to 131 atoms): 15 to 16 s each on one H100.", "ωB97M-V single point, with a search for lower electronic states, 2 runs (111 to 131 atoms): 23 s each on one H100.", "rev-vdW-DF2 single point of a molecule in the DFT code, with a search for lower electronic states (20 atoms): 81 s on 8 vCPUs (Intel Xeon).", "optB88-vdW single point of a molecule in the DFT code, with a search for lower electronic states (20 atoms): 86 s on 8 vCPUs (Intel Xeon).", "HSE06-D3(BJ) single point of a molecule in the DFT code, with a search for lower electronic states (20 atoms): 12 s on one H100.", "ωB97M-V single point of a molecule in the DFT code, with a search for lower electronic states (20 atoms): 18 s on one H100."]}